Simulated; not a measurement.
{"formula": "MoCoNi2", "space_group": "I-4m2", "property": "relaxed structure and formation energy", "method": {"name": "r²SCAN", "program": "dft", "known_error": "On magnetic metals in our tests, it missed measured formation enthalpies by 0.08 eV per atom and volumes by 2% on average. Its competing phases and elements may have used any of our builds. Put on one zero, their energies agreed within 0.13 meV per atom in nine of ten, but about one magnetic run in fifty ended in another state."}, "notes": ["A learned potential took the relaxation's first steps, and DFT finished it. No distortion of lower symmetry was looked for, except any that an order of spins or orbitals brings, so the crystal may be unstable against one.", "The hull is built from a list of measured and predicted phases of these elements, in the same method. Most of those were relaxed by a learned potential and then loosely by DFT, which in a few left the potential's cell as it was.", "In our tests the cohesive energies of 22 transition metals missed by 0.4 eV per atom on average, and a compound carries its elements' errors in proportion.", "The states at the Fermi level are averaged over about 0.1 eV.", "A label such as Ni1 counts that element's sites, in the structure's order.", "The formation energy is relative to bcc Mo, ferromagnetic fcc Co (lower in r²SCAN than its usual form) and ferromagnetic fcc Ni.", "Our list of phases has no other structure of this formula, so none was compared.", "r²SCAN puts the magnetic metals Cr, Fe and Co too low in energy beside many of their compounds, so one that has been made can seem unstable, most of all where that element is among its competing phases. In our tests, the formation energies of CoSb, Co₂P, Zr₂Co, HfCo₂, FeGe, FeSi and Cr₃Si lay about 0.1 to 0.2 eV per atom above measured ones, but those of Pt's alloys with Cr or Fe (CrPt₃, FePt, FePt₃ and Fe₃Pt) lay about as far below.", "r²SCAN can give a metal moments that are too large, or that the real one lacks, and can choose the wrong order."], "structure": {"cell": {"a": 3.605, "c": 7.152}, "sites": [["Mo", "2a", 0, 0, 0], ["Co", "2c", 0, 0.5, 0.25], ["Ni", "2b", 0, 0, 0.5], ["Ni", "2d", 0, 0.5, 0.75]], "relaxed_in": "r²SCAN", "before_relaxation": {"source": "a calculated one from the Alexandria database", "space_group": "I-4m2", "cell": {"a": 3.621, "c": 7.223}, "sites": [["Mo", "2a", 0, 0, 0], ["Co", "2c", 0, 0.5, 0.25], ["Ni", "2b", 0, 0, 0.5], ["Ni", "2d", 0, 0.5, 0.75]]}}, "values": {"formation_energy_eV_per_atom": 0.034, "energy_above_hull_meV_per_atom": 71, "cohesive_energy_eV_per_atom": 4.88, "band_gap_eV": 0.0, "states_at_fermi_level_per_eV_per_atom": 0.66, "unenhanced_sommerfeld_coefficient_mJ_per_K2_per_mol_of_atoms": 1.56, "density_g_per_cm3": 9.73, "volume_Å3_per_atom": 11.62, "magnetic_order": "antiferromagnetic", "kind_of_order_is_decided_in_this_method": true, "net_moment_μB_per_formula_unit": 0.0, "dimensions_of_bonding": 3, "is_polar": false, "nearest_neighbours_Å": {"Co–Ni": 2.54, "Mo–Co": 2.54, "Mo–Ni": 2.54}, "neighbours": {"Mo": "4 Co at 2.54 Å and 8 Ni (4 at 2.54 and 4 at 2.55 Å) [cuboctahedron]", "Co": "4 Mo at 2.54 Å and 8 Ni (4 at 2.54 and 4 at 2.55 Å) [cuboctahedron]", "Ni1": "4 Co at 2.54 Å, 4 Ni at 2.54 Å and 4 Mo at 2.55 Å [cuboctahedron]", "Ni2": "4 Mo at 2.54 Å, 4 Ni at 2.54 Å and 4 Co at 2.55 Å [cuboctahedron]"}, "shortest_distances_of_other_pairs_Å": {"Mo–Mo": 3.6, "Co–Co": 3.6}, "lowest_mixture_of_other_formulas": [{"formula": "MoNi3", "space_group": "Pmmn", "share_of_atoms": 0.556, "formation_energy_eV_per_atom": -0.054, "structure_is_from": "the Materials Project"}, {"formula": "Co3Ni", "space_group": "P6_3/mmc", "share_of_atoms": 0.333, "formation_energy_eV_per_atom": -0.021, "structure_is_from": "the Materials Project"}, {"formula": "Mo", "share_of_atoms": 0.111}], "energy_above_that_mixture_meV_per_atom": 71}, "run_times": {"relaxation_and_ground_state": ["The learned potential PET-OMat, first guess at the structure, which DFT may not use (4 atoms): 6 s on 4 vCPUs (Intel Xeon).", "r²SCAN single point, 8 runs: from 5 s (4 atoms, 972 k-points, light settings) to 51 s (8 atoms, 968 k-points, spin-polarised) on 4 vCPUs (AMD EPYC), summing to 2.4 min.", "r²SCAN single point, 4 runs (spin-polarised): from 22 s (16 atoms, 256 k-points, light settings) to 32 s (16 atoms, 512 k-points) on 16 vCPUs (AMD EPYC), summing to 1.7 min.", "r²SCAN relaxation (4 atoms, 864 k-points, spin-polarised, 5 steps): 21 s on 4 vCPUs (AMD EPYC).", "r²SCAN relaxation, 3 runs (spin-polarised): from 24 s (8 atoms, 968 k-points, 5 steps) to 28 s (16 atoms, 243 k-points, 5 steps) on 16 vCPUs, summing to 80 s.", "r²SCAN single point with band energies (8 atoms, 968 k-points, bands at 234 k-points, spin-polarised): 22 s on 16 vCPUs (AMD EPYC).", "Together these used 66 vCPU-minutes."]}}